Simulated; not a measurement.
{"material": "amorphous Si₇₃Mg₁₅Y₁₂ oxide", "nominal_atomic_percent": {"Mg": 5.38, "O": 64.16, "Si": 26.16, "Y": 4.3}, "how_its_cells_were_made": "The learned potential PET-MAD-S 1.6 cooled 6 melts of about 100 atoms (starting temperature 3800 to 4300 K) at 83 to 95 K/ps, with its pressure corrected to DFT's, to 45% of their starting temperature, and then to 300 K in a few ps. VASP, in r²SCAN+rVV10 without spin, then relaxed each glass's atoms and volume at 0 K. Springs kept the hot anions from pairing. So fast a quench leaves more disorder than a real glass has, and the composition may really crystallise or unmix.", "cell": "Number 6 of 6. One cell's values scatter about the glass's.", "atoms_in_the_cell": {"Mg": 5, "O": 66, "Si": 26, "Y": 6}, "structure": {"method": "A learned potential's quench, last relaxed in r²SCAN+rVV10 by our DFT code.", "cubic_cell_side_angstrom": 11.108, "positions_angstrom": {"Mg": [[2.08, 3.57, 10.15], [9.16, 2.65, 5.25], [6.22, 4.42, 4.04], [2.42, 9.76, 10.86], [3.3, 3.05, 2.76]], "O": [[5.05, 8.18, 5.06], [0.53, 6.39, 3.18], [10.41, 4.97, 8.12], [9.78, 7.32, 7.34], [10.29, 0.77, 8.78], [4.7, 3.31, 4.35], [10.93, 3.22, 6.21], [7.7, 8.34, 10.77], [7.76, 1.82, 9.35], [4.55, 7.34, 9.45], [2.36, 7.65, 10.73], [2.93, 9.62, 6.1], [3.32, 2.91, 0.66], [0.85, 10.48, 4.63], [10.08, 4.47, 1.96], [2.87, 5.25, 9.96], [9.22, 6.44, 3.25], [5.73, 3.69, 10.67], [2.78, 9.32, 8.63], [10.06, 10.02, 3.03], [9.39, 7.06, 1.01], [0.06, 7.24, 9.57], [2.13, 3.56, 4.61], [5.2, 1.16, 10.7], [7.89, 3.25, 1.16], [9.97, 1.88, 2.37], [0.96, 2.56, 8.93], [8.78, 6.13, 9.62], [3.51, 9.91, 3.64], [6.81, 10.62, 0.73], [4.5, 6.39, 0.68], [6.94, 8.56, 3.22], [1.29, 5.54, 6.71], [10.24, 2.69, 11.07], [0.5, 8.81, 0.72], [7.2, 5.73, 0.45], [3.3, 7.27, 7.21], [0.49, 6.07, 0.78], [9.06, 9.58, 8.2], [3.84, 4.94, 6.24], [9.91, 5.51, 5.58], [0.52, 9.08, 7.26], [8.3, 2.57, 6.98], [2.64, 1.35, 3.52], [6.88, 0.23, 7.56], [2.02, 10.71, 1.72], [4.28, 9.84, 0.06], [8.11, 4.14, 4.34], [2.53, 6.67, 4.77], [7.27, 6.48, 4.97], [5.29, 9.15, 7.75], [5.62, 4.36, 2.01], [4.31, 0.45, 7.94], [3.3, 2.41, 6.57], [9.43, 10.59, 0.3], [9.67, 9.4, 5.58], [3.14, 5.11, 2.62], [1.52, 0.35, 7.5], [5.22, 10.7, 5.6], [1.35, 0.22, 10.23], [5.75, 2.61, 7.58], [4.62, 0.52, 2.0], [10.05, 0.94, 5.02], [3.72, 2.69, 9.24], [2.68, 7.61, 2.42], [5.37, 6.34, 3.35]], "Si": [[3.52, 3.58, 5.41], [0.77, 0.94, 8.91], [6.7, 4.23, 0.73], [2.16, 6.36, 3.22], [3.23, 0.11, 2.69], [6.24, 7.52, 4.15], [10.98, 4.8, 6.55], [4.19, 9.55, 5.06], [5.45, 10.66, 7.21], [8.22, 6.85, 10.97], [10.37, 6.05, 2.03], [1.91, 9.85, 7.33], [10.32, 10.52, 4.57], [4.52, 2.6, 10.72], [0.75, 7.42, 11.04], [8.68, 5.67, 4.54], [10.05, 6.5, 8.68], [4.02, 8.26, 8.27], [4.25, 2.06, 7.85], [7.18, 1.86, 7.85], [3.55, 6.56, 10.47], [2.73, 6.12, 6.27], [9.99, 8.93, 7.12], [4.6, 5.7, 2.09], [9.53, 3.07, 1.39], [5.25, 10.96, 0.6]], "Y": [[9.74, 2.84, 8.91], [1.19, 1.58, 5.31], [8.29, 9.28, 1.68], [11.02, 0.52, 0.96], [8.16, 10.63, 9.77], [1.14, 9.03, 2.87]]}}, "density": {"method": "The volume that VASP's r²SCAN+rVV10 gave after the learned potential's quench.", "known_error": "It was 4% from the measured density (root mean square) in 45 oxide glasses and dense films.", "g_per_cm3": 2.96}, "thermal_conductivity": {"method": "Calculated by the harmonic theory of Allen and Feldman, in r²SCAN+rVV10 without spin, by our plane-wave PAW DFT code. That relaxed the cell's atoms again at its volume, to 0.003 eV/Å, and found its force constants by perturbation theory, at 500 eV and Γ. They were interpolated to 4×4×4 wavevectors, with the long-ranged forces of the Born charges. A mode's diffusivity sums its couplings to the others by the heat flux, and we gave that sum's delta function a Gaussian's standard deviation of 1.4 meV, which is four spacings of the lower half of the modes. The modes have Bose–Einstein statistics, and the structure is frozen at every temperature. Anharmonicity, the long free paths of sound waves, any electrons' heat and a film's interfaces are left out.", "known_error": "It usually reads low, and it failed its check on films. For about 55 bulk oxide glasses at room temperature, it gave a median 0.8 of the measured value, and 0.65 to 1.1 for eight in ten. About a quarter of those were measured as diffusivities, which we multiplied by our own heat capacities. For 19 oxide and nitride films the median was 0.8 too, but that range was 0.5 to 1.6, and it predicted the changes between one laboratory's films no better than assuming none. In–Zn and In–Ga–Zn oxides read 0.45 to 0.75, and no oxide of Hf or Zr could be checked. Other temperatures are nearly unchecked, and the cold values can be much lower still, as Si₃N₄'s was at 100 K.", "at_300_k_w_per_m_k": 0.871, "along_x_y_and_z_at_300_k_w_per_m_k": [0.883, 0.856, 0.875], "by_temperature_w_per_m_k": {"100 K": 0.435, "150 K": 0.607, "200 K": 0.725, "250 K": 0.809, "300 K": 0.871, "400 K": 0.955, "500 K": 1.01, "600 K": 1.04}}, "dielectric_response": {"method": "Perturbation theory in r²SCAN+rVV10 by our DFT code, on a shifted 2×2×2 mesh, with the ions' part from the harmonic modes at Γ. One soft mode can dominate that part in a cell.", "known_error": "These weren't themselves checked against measurements. In 356 oxide cells both constants were a median 2% above those of a method in VASP, whose static constant erred by about 25% against measured oxides. That one was 1.6 to 1.8 times too high for five of nine films with much La or Zr, and only 0.4 to 0.6 of the four highest measured constants, those of Nb₂O₅, SrTa₂O₆, LaLuO₃ and a bismuth borate.", "electronic_dielectric_constant": 2.57, "static_dielectric_constant": 6.84, "mean_born_charges_e": {"Mg": 2.06, "O": -1.74, "Si": 3.22, "Y": 3.47}}, "run_times": ["r²SCAN+rVV10 relaxation, perturbation theory with a field and Allen–Feldman sums in our DFT code (103 atoms): 465 s on 16 vCPUs (AMD EPYC)."]}